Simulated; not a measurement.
{"material": "amorphous SiO₂/largely crystalline HfO₂ with an oxide layer of 50% Hg and 50% Sn", "family": "dipole layers between amorphous silica and largely crystalline hafnia", "design": {"dopant": "Hg", "codopant": "Sn", "share": 50}, "added_cations_1e14_per_cm2": {"Hg": 3.63, "Sn": 3.63}, "method": "Learned potentials made this structure. NEP89 quenched the two films, and PET-MAD relaxed them, and then, with every mass set to 25 u, melted the middle of the stack at 5000 K, held it at 3200 K for 4.5 ps, cooled it to 1400 K in 9 ps and then to 100 K, and relaxed it. r²SCAN at 500 eV (PAW, Γ point, dipole correction) then relaxed it for up to 12 steps, towards 0.12 eV/Å. Atoms tagged 0 stayed where the potentials put them, and those tagged 2 moved as one body. The undoped stacks' and crystalline oxides' values were calculated beforehand in the DFT code, with the same PAW files. A threshold shift is the vacuum step of a blank, which is the same stack with a layer of HfO₂, less this stack's.", "check_against_measurements": "This method missed its check: for six elements, differences between mean shifts were 0.32 V off, where 0.25 was allowed and predicting no change gives 0.44. That supports a large change's direction, and not its size. The other quantities are unchecked. No measured shift was compared for Hg. No measured shift was compared for Sn.", "limits": "There is no silicon channel, gate metal or fixed charge, and the layer was put at the interface by hand. The potentials have no explicit long-range electrostatics. PET-MAD's energies favour large dipoles more than r²SCAN's do, so it probably exaggerates differences between layers. The slab's free faces can set its gap. The melt's height is fixed by an assumed volume for each oxide, which the added thickness mostly repeats.", "note": "This is one small glass. Its step scatters from glass to glass by 0.6 to 1.2 V, depending on the layer, so only the mean of many is a prediction. A state's shares are as the DFT code divides it among the atoms, and another division would give other shares.", "zero_of_the_shifts": "The blank only adds HfO₂ to HfO₂, which should shift nothing, yet its vacuum step lies 0.26 ± 0.05 V from that of the stack with no layer, for an unknown cause. So the zero of these shifts is unsure by about that much, and those from the blank were mostly more negative than the measured ones.", "threshold_shift_of_all_cells_V": {"mean": -0.387, "standard_error": 0.074, "cells": 104, "mean_from_the_stack_with_no_layer": -0.126}, "r2SCAN": {"vacuum_step_hafnia_less_silica_eV": -0.829, "slab_gap_eV": 0.578, "highest_filled_state_shares": {"Si": 0.0, "O": 0.96, "Hf": 0.04, "Hg": 0.0, "Sn": 0.0}, "lowest_empty_state_shares": {"Si": 0.01, "O": 0.42, "Hf": 0.01, "Hg": 0.55, "Sn": 0.01}, "threshold_shift_V": -0.651, "largest_force_left_eV_per_angstrom": 0.778, "dopants": {"Hg": {"effective_coordination_number": 2.14, "oxygen_bond_angstrom": 2.073, "share_of_its_oxygens_on_Si": 0.44, "share_of_its_oxygens_on_Hf": 0.44}, "Sn": {"effective_coordination_number": 5.08, "oxygen_bond_angstrom": 2.027, "share_of_its_oxygens_on_Si": 0.22, "share_of_its_oxygens_on_Hf": 0.67}}, "Si_O_Si_bridges": 42, "oxygens_on_one_Si": 13, "O_O_bonds": 0}, "structure_from_the_learned_potentials": {"cell_angstrom": [10.5, 10.5, 29.0], "elements": "Si O Si O O O O O O Si O O Si O O O Si O O O Si O O O Si O O O O O Si O Si Si Si Si Si Si O O O O O Si Si O O O Si O O Si O Si Si O O Si O Si O O O O Si O O O O O Si O O Hf O O O O O O O O Hf Hf O Hf O O Hf O O O O O O O O O Hf Hf Hf Hf Hf Hf Hf O Hf O O O O O Hf Hf Hf Hf O O O Hf O O O Hf O O O Hf O O O O O Hf Hf O O O O Hf O Hf O O O O Hg Hg Sn O O Sn O O Hg Sn O O Sn O O O Hg O", "tags": "00101001100001000111111100000101000011100011011011010110011001000110111021122122111211212121211222121211122111121121221122221122221212211212122111111111111111111111", "positions_angstrom": [[4.132, 8.754, 5.829], [2.688, 8.373, 5.127], [8.221, 1.71, 11.122], [7.721, 10.191, 6.19], [6.812, 2.254, 10.35], [3.812, 10.216, 6.437], [1.936, 1.716, 5.948], [4.19, 2.452, 10.163], [7.904, 7.833, 9.938], [5.612, 3.394, 6.541], [0.353, 2.418, 8.037], [10.269, 0.332, 6.544], [8.254, 7.881, 8.365], [9.85, 0.901, 11.858], [8.756, 3.938, 7.8], [3.432, 5.638, 8.247], [9.342, 2.672, 8.631], [1.656, 1.481, 10.48], [1.368, 4.997, 13.442], [8.12, 3.754, 14.984], [4.076, 8.924, 10.801], [5.57, 4.529, 10.683], [7.979, 1.051, 16.077], [1.364, 6.223, 9.779], [0.407, 1.832, 6.499], [3.043, 1.366, 8.217], [9.001, 9.326, 8.347], [4.945, 4.82, 6.118], [0.233, 7.231, 5.449], [7.776, 0.054, 10.942], [9.237, 6.753, 5.887], [3.465, 7.829, 9.78], [8.638, 3.799, 6.173], [2.546, 6.866, 8.872], [3.883, 5.871, 6.692], [1.753, 7.31, 5.975], [1.06, 6.308, 14.372], [1.713, 5.88, 17.224], [3.622, 10.38, 10.319], [9.83, 2.774, 5.672], [2.514, 5.866, 5.797], [5.71, 3.415, 8.145], [1.391, 2.242, 12.923], [0.988, 1.085, 11.916], [7.04, 8.724, 5.971], [1.456, 10.183, 18.468], [3.57, 8.674, 12.33], [8.46, 1.379, 8.153], [5.617, 3.153, 9.782], [9.283, 2.643, 10.219], [4.424, 7.41, 6.717], [7.245, 8.988, 10.943], [5.634, 8.903, 5.167], [5.164, 4.702, 12.267], [7.672, 3.861, 13.426], [9.16, 6.843, 7.51], [8.917, 5.226, 5.46], [3.12, 1.299, 9.806], [1.392, 7.64, 13.476], [3.354, 1.25, 6.648], [6.888, 8.104, 7.493], [10.082, 6.114, 14.923], [7.098, 3.296, 5.876], [4.581, 2.198, 6.137], [8.854, 0.055, 7.303], [5.998, 3.644, 13.238], [9.139, 10.254, 18.424], [1.863, 7.658, 7.594], [3.62, 4.095, 12.362], [5.664, 8.93, 10.644], [2.27, 9.012, 13.289], [8.114, 7.74, 5.224], [9.28, 1.437, 23.818], [7.369, 2.771, 16.666], [7.872, 8.39, 20.269], [6.47, 1.434, 23.869], [9.28, 4.939, 23.816], [8.201, 1.248, 20.29], [1.54, 3.185, 22.057], [4.036, 8.435, 23.82], [2.496, 1.996, 15.45], [7.838, 4.923, 20.159], [6.918, 7.047, 13.753], [0.075, 10.184, 23.445], [0.247, 1.991, 19.565], [1.894, 3.2, 19.444], [4.031, 1.442, 23.814], [7.11, 2.789, 18.713], [7.908, 1.436, 22.346], [10.442, 4.683, 19.802], [4.072, 6.684, 21.86], [5.498, 6.559, 18.9], [9.286, 8.437, 23.819], [3.815, 4.278, 15.193], [2.718, 6.814, 18.028], [4.028, 4.939, 23.82], [6.47, 4.935, 23.87], [4.065, 3.192, 21.86], [6.494, 7.15, 17.07], [5.325, 6.686, 23.445], [2.013, 0.233, 16.449], [2.659, 4.937, 22.344], [9.065, 3.135, 19.574], [9.582, 6.579, 19.64], [7.283, 10.071, 19.454], [6.791, 3.186, 22.056], [0.077, 6.686, 23.441], [1.954, 4.271, 17.54], [5.419, 0.024, 19.334], [7.092, 9.066, 17.473], [3.097, 8.545, 20.169], [9.317, 3.184, 21.862], [3.644, 6.677, 19.708], [9.051, 5.441, 16.498], [7.907, 4.936, 22.345], [3.482, 10.405, 19.227], [9.32, 10.184, 21.861], [1.221, 4.936, 23.867], [0.172, 6.205, 17.62], [0.042, 10.211, 19.794], [1.22, 1.435, 23.873], [6.477, 8.437, 23.871], [6.794, 10.185, 22.053], [5.32, 3.186, 23.443], [7.693, 6.567, 15.545], [0.174, 10.201, 15.968], [6.796, 6.687, 22.059], [5.328, 10.184, 23.444], [1.544, 10.186, 22.057], [4.07, 10.182, 21.862], [3.68, 9.901, 17.24], [9.32, 6.687, 21.859], [2.641, 9.662, 14.706], [2.663, 8.437, 22.345], [2.656, 1.436, 22.346], [2.724, 1.496, 20.315], [2.632, 5.006, 20.272], [1.546, 6.688, 22.051], [5.573, 7.675, 15.318], [0.071, 3.184, 23.446], [1.408, 10.081, 12.398], [7.912, 8.436, 22.346], [1.227, 8.434, 23.868], [0.11, 8.235, 19.91], [2.732, 1.825, 17.952], [9.175, 3.652, 17.515], [5.011, 9.762, 15.305], [9.208, 10.134, 13.382], [3.747, 3.17, 16.841], [8.35, 8.93, 14.742], [2.011, 6.258, 15.677], [6.19, 4.559, 18.989], [5.328, 6.196, 12.795], [8.135, 2.53, 12.579], [2.243, 5.147, 11.198], [8.797, 9.83, 16.474], [5.47, 2.311, 16.376], [7.876, 5.383, 12.971], [2.489, 3.435, 14.018], [7.481, 8.396, 12.41], [6.697, 4.936, 17.092], [4.337, 3.96, 18.658], [5.506, 1.47, 14.036], [8.34, 6.695, 18.031]]}, "structure_after_r2SCAN": {"cell_angstrom": [10.5, 10.5, 29.0], "elements": "Si O Si O O O O O O Si O O Si O O O Si O O O Si O O O Si O O O O O Si O Si Si Si Si Si Si O O O O O Si Si O O O Si O O Si O Si Si O O Si O Si O O O O Si O O O O O Si O O Hf O O O O O O O O Hf Hf O Hf O O Hf O O O O O O O O O Hf Hf Hf Hf Hf Hf Hf O Hf O O O O O Hf Hf Hf Hf O O O Hf O O O Hf O O O Hf O O O O O Hf Hf O O O O Hf O Hf O O O O Hg Hg Sn O O Sn O O Hg Sn O O Sn O O O Hg O", "tags": "00101001100001000111111100000101000011100011011011010110011001000110111021122122111211212121211222121211122111121121221122221122221212211212122111111111111111111111", "positions_angstrom": [[4.132, 8.754, 5.829], [2.688, 8.373, 5.127], [8.272, 1.579, 11.07], [7.721, 10.191, 6.19], [6.885, 2.129, 10.274], [3.812, 10.216, 6.437], [1.936, 1.716, 5.948], [4.302, 2.362, 10.157], [7.882, 7.779, 9.928], [5.612, 3.394, 6.541], [0.353, 2.418, 8.037], [10.269, 0.332, 6.544], [8.254, 7.881, 8.365], [9.934, 0.759, 11.744], [8.756, 3.938, 7.8], [3.432, 5.638, 8.247], [9.342, 2.672, 8.631], [1.762, 1.676, 10.568], [1.745, 5.347, 13.273], [8.248, 3.506, 14.916], [4.053, 8.918, 10.797], [5.703, 4.421, 10.701], [7.793, 0.714, 15.938], [1.39, 6.171, 9.77], [0.407, 1.832, 6.499], [3.043, 1.366, 8.217], [9.001, 9.326, 8.347], [4.945, 4.82, 6.118], [0.233, 7.231, 5.449], [7.804, -0.067, 10.958], [9.237, 6.753, 5.887], [3.47, 7.797, 9.803], [8.638, 3.799, 6.173], [2.546, 6.866, 8.872], [3.883, 5.871, 6.692], [1.753, 7.31, 5.975], [1.214, 6.492, 14.275], [1.94, 6.039, 17.08], [3.527, 10.34, 10.294], [9.83, 2.774, 5.672], [2.514, 5.866, 5.797], [5.71, 3.415, 8.145], [1.072, 2.58, 12.914], [0.988, 1.285, 11.949], [7.04, 8.724, 5.971], [1.646, 10.008, 18.406], [3.563, 8.7, 12.343], [8.46, 1.379, 8.153], [5.707, 3.074, 9.756], [9.316, 2.6, 10.223], [4.424, 7.41, 6.717], [7.225, 8.896, 10.953], [5.634, 8.903, 5.167], [5.267, 4.53, 12.276], [7.719, 3.618, 13.383], [9.16, 6.843, 7.51], [8.917, 5.226, 5.46], [3.148, 1.308, 9.802], [1.265, 7.939, 13.497], [3.354, 1.25, 6.648], [6.888, 8.104, 7.493], [10.349, 5.887, 14.84], [7.098, 3.296, 5.876], [4.581, 2.198, 6.137], [8.854, 0.055, 7.303], [6.041, 3.428, 13.25], [9.292, 10.015, 18.264], [1.863, 7.658, 7.594], [3.71, 3.918, 12.267], [5.642, 8.942, 10.668], [2.34, 9.17, 13.33], [8.114, 7.74, 5.224], [9.443, 1.156, 23.695], [7.479, 2.54, 16.54], [8.097, 8.069, 20.121], [6.634, 1.154, 23.745], [9.444, 4.659, 23.692], [8.371, 0.928, 20.152], [1.704, 2.905, 21.933], [4.199, 8.155, 23.696], [2.802, 1.892, 15.076], [7.949, 4.549, 20.056], [7.093, 6.808, 13.728], [0.238, 9.903, 23.321], [0.367, 1.712, 19.525], [1.932, 3.037, 19.313], [4.194, 1.161, 23.691], [7.214, 2.42, 18.581], [8.071, 1.156, 22.222], [10.618, 4.38, 19.595], [4.235, 6.404, 21.736], [5.678, 6.166, 18.924], [9.45, 8.157, 23.695], [3.818, 4.349, 15.098], [3.074, 6.834, 17.884], [4.191, 4.659, 23.696], [6.633, 4.654, 23.746], [4.229, 2.912, 21.736], [6.74, 6.704, 17.097], [5.488, 6.405, 23.322], [1.999, 0.283, 16.46], [2.823, 4.656, 22.22], [9.172, 2.831, 19.474], [9.798, 6.383, 19.577], [7.451, 9.728, 19.327], [6.954, 2.906, 21.932], [0.241, 6.405, 23.317], [2.138, 4.428, 17.32], [5.553, -0.544, 19.2], [7.335, 8.683, 17.412], [3.191, 8.225, 20.123], [9.48, 2.904, 21.738], [3.821, 6.393, 19.642], [9.384, 5.194, 16.423], [8.071, 4.656, 22.221], [3.622, 10.042, 19.354], [9.483, 9.904, 21.738], [1.384, 4.656, 23.743], [0.386, 6.244, 17.537], [0.134, 10.021, 19.708], [1.384, 1.154, 23.749], [6.64, 8.157, 23.747], [6.957, 9.904, 21.93], [5.483, 2.906, 23.319], [7.887, 6.185, 15.531], [0.197, 10.318, 15.878], [6.959, 6.407, 21.935], [5.491, 9.904, 23.32], [1.707, 9.906, 21.933], [4.234, 9.902, 21.739], [3.812, 10.142, 17.242], [9.484, 6.407, 21.735], [2.861, 9.691, 14.773], [2.826, 8.157, 22.222], [2.82, 1.156, 22.222], [2.922, 1.286, 20.107], [2.763, 4.787, 20.127], [1.71, 6.407, 21.928], [5.811, 7.413, 15.35], [0.234, 2.904, 23.322], [1.652, 10.443, 12.597], [8.076, 8.156, 22.223], [1.391, 8.154, 23.745], [0.297, 8.031, 19.806], [2.351, 1.971, 17.558], [9.276, 3.353, 17.372], [4.806, 8.916, 16.103], [9.367, 9.886, 13.226], [3.745, 3.209, 16.705], [8.659, 8.589, 14.632], [2.161, 6.634, 15.579], [6.246, 4.138, 18.979], [5.435, 6.007, 12.864], [8.171, 2.301, 12.554], [2.427, 4.964, 10.973], [8.869, 9.622, 16.319], [5.45, 2.184, 16.218], [7.966, 5.14, 12.921], [2.474, 3.589, 13.879], [7.436, 8.246, 12.405], [6.618, 4.562, 17.047], [4.39, 3.52, 18.606], [4.953, 1.289, 14.422], [8.51, 6.237, 17.997]]}, "run_times": ["melt and quench of 2 cells with the learned potential PET-MAD, 64 runs (164 atoms): 2,399 to 5,592 s each on 4 vCPUs (AMD EPYC, Intel Xeon).", "r²SCAN relaxation, 123 runs (164 atoms): 128 to 1,615 s each on 16 vCPUs (AMD EPYC, Intel Xeon).", "HSE06 single point, 4 runs (164 atoms): 412 to 1,012 s each on 16 vCPUs (AMD EPYC, Intel Xeon)."]}